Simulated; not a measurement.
{"formula": "Ca3GaN3", "space_group": "P6_3/m", "property": "refractive index and optical absorption", "method": {"name": "r²SCAN by independent particles, moved to HSE06's gap, without excitons, local fields, phonons or spin–orbit coupling", "program": "dft", "known_error": "In our tests on 54 crystals with direct gaps over 1.2 eV, it missed the refractive index measured below the gap by 3% on average, while Abbe numbers were about a quarter too high, and absorption near the edge was often only half the measured."}, "notes": ["The onsets share the error of HSE06's gap. In our tests on 150 semiconductors to which it gave 1 to 4 eV, HSE06 missed the measured gap by 0.3 eV on average, and was up to about 1 eV too narrow in ionic ones.", "The remaining notes are on the crystal's structure and ground state.", "The gap in r²SCAN is typically 20 to 30% too narrow, by our tests."], "caution": "The crystal's structure or ground state is in some doubt; see the notes after the results.", "structure": {"cell": {"a": 7.157, "c": 5.05}, "sites": [["Ca", "6h", 0.3515, 0.069, 0.25], ["Ga", "2c", "1/3", "2/3", 0.25], ["N", "6h", 0.0832, 0.6934, 0.25]], "relaxed_in": "r²SCAN", "starting_structure": "a calculated one from the Materials Project"}, "values": {"refractive_index_at_long_wavelengths": 2.37, "electronic_permittivity": 5.61, "refractive_index_at_589_nm": 2.63, "refractive_index_at_589_nm_by_polarisation": {"across c": 2.78, "along c": 2.28}, "birefringence_at_long_wavelengths": 0.325, "birefringence_at_589_nm": 0.508, "abbe_number": null, "onset_of_direct_absorption_at_1_per_μm_eV": 2.28, "onset_above_band_gap_eV": 0.43, "onset_of_direct_absorption_at_10_per_μm_eV": 3.05, "direct_absorption_at_589_nm_per_μm": 0, "efficiency_of_an_ideal_solar_cell_0.5_μm_thick_by_direct_absorption_percent": 13.1}, "ground_state": {"method": "r²SCAN", "program": "dft", "energy_above_hull_meV_per_atom": 0, "magnetic_order": "none"}, "notes_on_the_results": {"notes": ["Every transition is moved up by 0.63 eV, which makes the least direct gap 2.14 eV, as in HSE06. The band gap in HSE06 is 1.86 eV, and without phonons nothing is absorbed between the two.", "The transition across r²SCAN's least direct gap, at Γ, is forbidden or nearly so: its Kane energy 2|p|²/m is under 0.01 eV. The first transition at that point whose mean Kane energy is 1 eV or more lies 0.13 eV higher.", "Some polarisation reaches 1 per μm at 2.27 eV, and at 2.66 eV all of them do, a spread of 0.38 eV. By axis, it is first reached at 2.27 eV across c and 2.66 eV along c.", "Up to 9 eV, the mean ε₂, smoothed, has peaks of 7.9 at 4.0 eV and 4.3 at 5.7 eV.", "The mean index rises by 0.2256 from 656 to 486 nm, for an Abbe number of 7.2, which doesn't count, since the crystal absorbs at or near those wavelengths.", "Sunlight (AM1.5G) offers 18.1 mA/cm² above the band gap of 1.86 eV, of which a film 500 nm thick on a mirror, with no reflection at its front, absorbs 9.2 by direct transitions. With only the radiative loss of a perfect absorber with that gap, a film's efficiency would be 13.1%.", "The remaining notes are on the crystal's structure and ground state.", "Learned potentials relaxed some other structures of this formula and put them higher, and DFT didn't calculate them, so one may still be lower."]}, "run_times": {"this_property": ["HSE06 single point with band energies (14 atoms, 96 k-points, bands at 2 k-points): 38 s on 16 vCPUs (AMD EPYC).", "r²SCAN single point with independent-particle optics, 2 runs (14 atoms, 96 k-points): 10 s (1 k-point for the optics, 52 empty bands) and 6.9 min (77 empty bands) on 4 vCPUs (AMD EPYC).", "Together these used 38 vCPU-minutes."]}}